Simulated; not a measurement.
{"formula": "VCoNi6", "space_group": "Amm2", "property": "plasma frequency and Fermi velocity", "method": {"name": "r²SCAN", "program": "The DFT code and BoltzTraP2 26.3.1", "known_error": "In our tests on 28 metals, its plasma frequencies missed the measured ones by 13% in the median and were mostly too high, most of all in the magnets Fe and FeSn, at 1.7 and 2.6 times the measured."}, "notes": ["BoltzTraP2 interpolated the bands from 374 irreducible k-points. The sums over the Fermi surface are at 300 K, without spin–orbit coupling. The plasma frequency is Drude's, unscreened. All electrons are taken to have one mean free path λ, which isn't calculated. Correlations that make electrons heavier are left out.", "These are the figures of the magnetic order that is given, and can change much with that order.", "The remaining notes are on the crystal's structure and ground state.", "r²SCAN puts the magnetic metals Cr, Fe and Co too low in energy beside many of their compounds, so one that has been made can seem unstable, most of all where that element is among its competing phases.", "r²SCAN can give a metal moments that are too large, or that the real one lacks, and can choose the wrong order."], "values": {"plasma_frequency_eV": 3.28, "rms_fermi_velocity_1e5_m_per_s": 2.28, "resistivity_times_mean_free_path_1e-16_ohm_m2": 12.9, "lowest_plasma_frequency_eV": 3.24, "highest_plasma_frequency_eV": 3.3, "resistivity_times_mean_free_path_along_best_axis_1e-16_ohm_m2": 12.5, "resistivity_times_mean_free_path_along_worst_axis_1e-16_ohm_m2": 13.2, "spin_polarisation_of_current_percent": 11}, "structure": {"cell": {"a": 3.461, "b": 7.111, "c": 6.987}, "sites": [["V", "2a", 0, 0, 0], ["Co", "2b", 0.5, 0, 0.2504], ["Ni", "2a", 0, 0, 0.4982], ["Ni", "2b", 0.5, 0, 0.75], ["Ni", "4d", 0, 0.25, 0.2492], ["Ni", "4e", 0.5, 0.2497, 0.4994]], "relaxed_in": "r²SCAN", "starting_structure": "a calculated one from the Alexandria database"}, "ground_state": {"method": "r²SCAN", "program": "dft", "energy_above_hull_meV_per_atom": 52, "magnetic_order": "ferrimagnetic"}, "notes_on_the_results": {"notes": ["The plasma frequency is 3.30 eV along b, 3.29 along c and 3.24 along a, with a root mean square of 3.28.", "The resistivity times λ is 12.5 × 10⁻¹⁶ Ω m² along a, 13.0 along b and 13.2 along c, with a harmonic mean of 12.9.", "The mean plasma frequency is 2.44 eV for the majority spin and 2.19 eV for the minority spin, which add in squares. In these sums the two spins have 0.12 and 0.73 states per eV and atom, with root-mean-square velocities of 4.55 and 1.64 × 10⁵ m/s. With one relaxation time, the current's spin polarisation is 11%, in favour of the majority spin."]}, "run_times": {"this_property": ["r²SCAN single point with band energies, 3 runs (8 atoms, 1,008 k-points, spin-polarised): from 31 s (bands at 155 k-points) to 42 s (bands at 320 k-points) on 16 vCPUs (AMD EPYC), summing to 1.8 min.", "BoltzTraP2, band interpolation and Boltzmann transport, 2 runs (8 atoms, 16 bands): 9 s (155 irreducible k-points) and 9 s (374 irreducible k-points) on 4 vCPUs (Intel Xeon).", "Together these used 31 vCPU-minutes."]}}